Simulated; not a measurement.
{"material": "amorphous SiO₂/largely crystalline HfO₂ with an oxide layer of 75% Ba and 25% Ti", "family": "dipole layers between amorphous silica and largely crystalline hafnia", "design": {"dopant": "Ba", "codopant": "Ti", "share": 25}, "added_cations_1e14_per_cm2": {"Ba": 5.44, "Ti": 1.81}, "method": "Learned potentials made this structure. NEP89 quenched the two films, and PET-MAD relaxed them, and then, with every mass set to 25 u, melted the middle of the stack at 5000 K, held it at 3200 K for 4.5 ps, cooled it to 1400 K in 9 ps and then to 100 K, and relaxed it. r²SCAN at 500 eV (PAW, Γ point, dipole correction) then relaxed it for up to 12 steps, towards 0.12 eV/Å. Atoms tagged 0 stayed where the potentials put them, and those tagged 2 moved as one body. The undoped stacks' and crystalline oxides' values were calculated beforehand in the DFT code, with the same PAW files. A threshold shift is the vacuum step of a blank, which is the same stack with a layer of HfO₂, less this stack's.", "check_against_measurements": "This method missed its check: for six elements, differences between mean shifts were 0.32 V off, where 0.25 was allowed and predicting no change gives 0.44. That supports a large change's direction, and not its size. The other quantities are unchecked. No measured shift was compared for Ba. Measured with Ti alone, in other stacks: about +0.25 V for 1 nm of its oxide (Maeng et al., Applied Physics Letters 96, 082905, 2010).", "limits": "There is no silicon channel, gate metal or fixed charge, and the layer was put at the interface by hand. The potentials have no explicit long-range electrostatics. PET-MAD's energies favour large dipoles more than r²SCAN's do, so it probably exaggerates differences between layers. The slab's free faces can set its gap. The melt's height is fixed by an assumed volume for each oxide, which the added thickness mostly repeats.", "note": "This is one small glass. Its step scatters from glass to glass by 0.6 to 1.2 V, depending on the layer, so only the mean of many is a prediction. A state's shares are as the DFT code divides it among the atoms, and another division would give other shares.", "zero_of_the_shifts": "The blank only adds HfO₂ to HfO₂, which should shift nothing, yet its vacuum step lies 0.26 ± 0.05 V from that of the stack with no layer, for an unknown cause. So the zero of these shifts is unsure by about that much, and those from the blank were mostly more negative than the measured ones.", "threshold_shift_of_all_cells_V": {"mean": -1.033, "standard_error": 0.081, "cells": 127, "mean_from_the_stack_with_no_layer": -0.768}, "r2SCAN": {"vacuum_step_hafnia_less_silica_eV": -1.297, "slab_gap_eV": 3.793, "highest_filled_state_shares": {"O": 0.94, "Si": 0.04, "Hf": 0.0, "Ba": 0.02, "Ti": 0.0}, "lowest_empty_state_shares": {"O": 0.24, "Si": 0.01, "Hf": 0.04, "Ba": 0.01, "Ti": 0.7}, "threshold_shift_V": -0.33, "largest_force_left_eV_per_angstrom": 0.091, "dopants": {"Ba": {"effective_coordination_number": 5.29, "oxygen_bond_angstrom": 2.701, "share_of_its_oxygens_on_Si": 0.54, "share_of_its_oxygens_on_Hf": 0.5}, "Ti": {"effective_coordination_number": 4.14, "oxygen_bond_angstrom": 1.881, "share_of_its_oxygens_on_Si": 0.2, "share_of_its_oxygens_on_Hf": 0.8}}, "Si_O_Si_bridges": 43, "oxygens_on_one_Si": 10, "O_O_bonds": 0}, "structure_from_the_learned_potentials": {"cell_angstrom": [10.5, 10.5, 30.0], "elements": "O O O Si O Si Si Si O O O O O O Si O Si Si O O O O O O Si O Si O O Si Si Si O Si O O O Si Si O O O O O O O O Si O O O Si O Si O O O O O O Si O Si O Si O Si O Si O Si O O O O O O O Hf O O O O O O Hf Hf Hf O Hf O Hf O O Hf O O O O O O O O O O Hf O O Hf O O O O Hf O Hf Hf O O O O Hf O Hf O O Hf O O O Hf Hf O O Hf Hf Hf Hf O Hf Hf O O Hf O O Ba O O O Ti O Ti O O Ba Ba Ba O O Ba Ba", "tags": "101000111111111001111000110001010101111100111011101011100000001001110000112112112122122211111222121211211222112211112222212112211111212222212221111111111111111111", "positions_angstrom": [[6.276, 6.949, 11.779], [4.009, 0.845, 6.034], [0.743, 3.908, 12.695], [4.506, 9.771, 6.149], [3.148, 3.468, 6.501], [2.521, 4.906, 7.098], [3.279, 4.801, 10.006], [9.105, 2.963, 9.564], [7.105, 9.47, 12.889], [2.892, 3.965, 14.245], [7.89, 3.267, 10.603], [0.564, 8.857, 14.379], [2.097, 5.632, 10.707], [0.666, 5.26, 15.012], [7.652, 9.88, 14.412], [4.399, 2.02, 8.394], [7.486, 9.611, 6.34], [4.006, 2.053, 9.926], [4.65, 0.254, 12.448], [3.323, 0.629, 10.339], [9.865, 1.794, 12.819], [7.993, 0.663, 6.199], [10.472, 0.589, 6.584], [8.596, 8.468, 5.926], [6.172, 10.356, 11.78], [5.333, 2.466, 10.686], [9.773, 7.464, 6.482], [3.448, 8.718, 5.438], [9.188, 4.302, 8.611], [3.043, 0.352, 11.912], [3.411, 1.947, 7.097], [1.315, 4.008, 14.225], [0.634, 7.739, 5.592], [0.576, 2.461, 11.949], [2.069, 1.305, 7.755], [1.976, 1.599, 12.242], [3.798, 7.619, 11.055], [9.537, 1.921, 14.403], [2.211, 7.21, 11.067], [6.284, 3.621, 12.862], [2.666, 6.396, 6.39], [0.243, 10.16, 8.979], [9.33, 8.437, 10.505], [2.944, 3.245, 10.236], [1.599, 7.234, 12.579], [9.349, 5.873, 6.409], [9.099, 0.316, 14.703], [1.952, 8.42, 13.691], [1.4, 8.072, 10.006], [8.902, 1.745, 8.477], [5.97, 9.747, 10.258], [9.834, 4.478, 7.123], [4.723, 5.288, 10.559], [6.662, 2.765, 11.577], [10.477, 2.659, 10.448], [1.863, 9.152, 7.278], [10.144, 7.732, 8.059], [6.03, 9.548, 5.567], [9.42, 3.087, 6.318], [0.948, 4.583, 7.272], [9.185, 1.55, 6.877], [3.348, 5.159, 8.455], [5.224, 6.864, 10.6], [7.209, 9.273, 7.903], [2.166, 7.961, 6.164], [7.058, 1.203, 11.92], [10.454, 8.602, 9.417], [0.591, 2.552, 14.99], [1.078, 0.036, 7.639], [4.611, 9.432, 7.747], [5.838, 8.989, 8.701], [5.655, 7.423, 9.09], [5.245, 4.108, 16.222], [1.783, 0.226, 16.311], [1.683, 4.262, 24.51], [8.281, 8.566, 15.159], [2.92, 7.689, 19.968], [4.122, 0.753, 24.56], [0.022, 9.596, 16.163], [5.691, 2.798, 18.703], [1.718, 2.516, 22.553], [0.578, 0.805, 20.939], [1.682, 0.762, 24.506], [6.934, 7.757, 24.511], [6.183, 0.742, 20.767], [5.559, 4.257, 23.037], [0.311, 4.259, 23.034], [8.228, 6.006, 24.134], [8.021, 4.577, 19.835], [9.834, 3.972, 19.3], [9.031, 9.43, 17.635], [0.872, 5.832, 16.935], [10.084, 4.275, 17.37], [4.124, 4.255, 24.561], [5.559, 0.755, 23.038], [9.372, 0.758, 24.562], [0.337, 6.022, 19.071], [1.72, 9.507, 22.552], [3.076, 0.666, 20.247], [9.375, 4.257, 24.56], [8.642, 2.17, 19.459], [5.669, 7.792, 20.934], [9.691, 2.51, 22.744], [0.56, 7.798, 17.004], [0.505, 7.799, 20.905], [8.226, 9.505, 24.136], [9.696, 9.51, 22.747], [4.442, 2.505, 22.747], [2.032, 9.441, 20.505], [0.544, 4.179, 20.918], [6.969, 6.008, 22.551], [9.694, 6.008, 22.741], [5.431, 5.771, 18.681], [6.781, 2.672, 20.341], [8.82, 9.825, 20.111], [6.894, 9.323, 20.33], [8.224, 2.507, 24.137], [4.444, 9.504, 22.744], [6.97, 9.502, 22.553], [6.934, 4.259, 24.507], [1.684, 7.756, 24.504], [10.003, 0.612, 19.168], [1.72, 6.004, 22.548], [9.726, 7.961, 19.081], [2.864, 2.752, 17.154], [4.444, 6.005, 22.744], [0.308, 0.761, 23.037], [2.954, 4.23, 19.932], [6.144, 7.246, 16.152], [8.517, 6.912, 17.61], [1.897, 6.005, 20.4], [2.121, 2.392, 20.48], [9.376, 7.756, 24.557], [6.426, 9.164, 18.306], [0.311, 7.756, 23.032], [5.562, 7.755, 23.037], [2.975, 6.004, 24.133], [2.974, 2.507, 24.135], [4.124, 7.754, 24.561], [6.573, 6.026, 20.28], [2.976, 9.504, 24.135], [6.968, 2.506, 22.554], [6.931, 0.756, 24.507], [4.302, 4.203, 17.935], [6.458, 0.068, 15.213], [3.103, 7.936, 14.688], [3.956, 8.051, 17.349], [0.832, 9.55, 18.918], [10.079, 1.094, 17.125], [8.071, 7.45, 20.116], [7.424, 8.193, 16.938], [5.723, 4.262, 21.006], [1.332, 1.894, 16.812], [2.365, 9.602, 12.603], [0.85, 2.344, 18.895], [4.717, 2.22, 14.529], [7.314, 1.304, 17.15], [4.633, 5.98, 13.856], [2.745, 5.644, 17.459], [8.394, 2.786, 15.051], [8.794, 7.12, 12.317], [7.63, 4.933, 16.229]]}, "structure_after_r2SCAN": {"cell_angstrom": [10.5, 10.5, 30.0], "elements": "O O O Si O Si Si Si O O O O O O Si O Si Si O O O O O O Si O Si O O Si Si Si O Si O O O Si Si O O O O O O O O Si O O O Si O Si O O O O O O Si O Si O Si O Si O Si O Si O O O O O O O Hf O O O O O O Hf Hf Hf O Hf O Hf O O Hf O O O O O O O O O O Hf O O Hf O O O O Hf O Hf Hf O O O O Hf O Hf O O Hf O O O Hf Hf O O Hf Hf Hf Hf O Hf Hf O O Hf O O Ba O O O Ti O Ti O O Ba Ba Ba O O Ba Ba", "tags": "101000111111111001111000110001010101111100111011101011100000001001110000112112112122122211111222121211211222112211112222212112211111212222212221111111111111111111", "positions_angstrom": [[6.277, 6.888, 11.751], [4.009, 0.845, 6.034], [0.592, 3.758, 12.55], [4.506, 9.771, 6.149], [3.148, 3.468, 6.501], [2.521, 4.906, 7.098], [3.286, 4.751, 9.987], [9.093, 2.953, 9.547], [6.983, 9.371, 12.774], [2.65, 3.962, 14.192], [7.892, 3.192, 10.624], [0.364, 8.716, 14.165], [2.085, 5.568, 10.663], [0.267, 5.075, 14.802], [7.536, 9.694, 14.291], [4.399, 2.02, 8.394], [7.486, 9.611, 6.34], [3.994, 2.0, 9.916], [4.569, 0.154, 12.384], [3.297, 0.558, 10.248], [9.912, 1.482, 12.563], [7.993, 0.663, 6.199], [10.472, 0.589, 6.584], [8.596, 8.468, 5.926], [6.108, 10.334, 11.739], [5.313, 2.385, 10.703], [9.773, 7.464, 6.482], [3.448, 8.718, 5.438], [9.188, 4.302, 8.611], [2.996, 0.255, 11.808], [3.411, 1.947, 7.097], [1.078, 3.876, 14.094], [0.634, 7.739, 5.592], [0.574, 2.321, 11.792], [2.069, 1.305, 7.755], [2.019, 1.56, 12.161], [3.79, 7.547, 11.037], [9.448, 1.706, 14.096], [2.196, 7.15, 10.993], [6.206, 3.651, 12.835], [2.666, 6.396, 6.39], [0.243, 10.16, 8.979], [9.353, 8.468, 10.514], [2.943, 3.2, 10.225], [1.555, 7.144, 12.488], [9.349, 5.873, 6.409], [8.934, 0.155, 14.47], [1.81, 8.368, 13.571], [1.417, 8.039, 9.938], [8.902, 1.745, 8.477], [5.942, 9.779, 10.206], [9.834, 4.478, 7.123], [4.73, 5.235, 10.536], [6.631, 2.741, 11.601], [10.515, 2.613, 10.305], [1.863, 9.152, 7.278], [10.144, 7.732, 8.059], [6.03, 9.548, 5.567], [9.42, 3.087, 6.318], [0.948, 4.583, 7.272], [9.185, 1.55, 6.877], [3.348, 5.159, 8.455], [5.232, 6.814, 10.572], [7.209, 9.273, 7.903], [2.166, 7.961, 6.164], [6.978, 1.179, 12.01], [10.458, 8.602, 9.41], [0.451, 2.349, 14.787], [1.078, 0.036, 7.639], [4.611, 9.432, 7.747], [5.838, 8.989, 8.701], [5.655, 7.423, 9.09], [5.187, 3.817, 16.048], [1.541, -0.052, 16.13], [1.317, 3.944, 24.225], [8.22, 8.35, 14.926], [2.535, 7.396, 19.707], [3.756, 0.435, 24.275], [-0.258, 9.34, 15.982], [5.305, 2.477, 18.463], [1.352, 2.197, 22.268], [0.193, 0.502, 20.641], [1.316, 0.444, 24.221], [6.568, 7.438, 24.226], [5.806, 0.422, 20.517], [5.193, 3.938, 22.752], [-0.055, 3.941, 22.749], [7.862, 5.687, 23.849], [7.657, 4.246, 19.607], [9.449, 3.691, 19.011], [8.703, 9.222, 17.408], [0.53, 5.566, 16.746], [9.626, 4.04, 17.084], [3.758, 3.937, 24.276], [5.193, 0.436, 22.752], [9.006, 0.44, 24.277], [-0.029, 5.703, 18.816], [1.354, 9.189, 22.267], [2.687, 0.375, 19.959], [9.009, 3.939, 24.275], [8.26, 1.86, 19.128], [5.31, 7.479, 20.658], [9.325, 2.192, 22.459], [0.208, 7.506, 16.76], [0.133, 7.507, 20.619], [7.86, 9.187, 23.851], [9.33, 9.192, 22.462], [4.077, 2.187, 22.462], [1.644, 9.157, 20.217], [0.176, 3.857, 20.634], [6.603, 5.69, 22.266], [9.328, 5.689, 22.456], [5.055, 5.534, 18.434], [6.415, 2.346, 20.072], [8.474, 9.496, 19.847], [6.542, 9.018, 20.076], [7.859, 2.189, 23.852], [4.078, 9.186, 22.459], [6.604, 9.183, 22.268], [6.568, 3.941, 24.222], [1.318, 7.438, 24.219], [9.611, 0.308, 18.87], [1.354, 5.686, 22.263], [9.338, 7.677, 18.83], [2.643, 2.486, 16.864], [4.078, 5.687, 22.459], [-0.058, 0.442, 22.752], [2.597, 3.934, 19.677], [5.878, 7.112, 15.752], [8.119, 6.716, 17.333], [1.55, 5.694, 20.134], [1.75, 2.109, 20.205], [9.01, 7.437, 24.272], [6.068, 8.81, 18.094], [-0.055, 7.438, 22.747], [5.196, 7.436, 22.752], [2.609, 5.686, 23.848], [2.608, 2.188, 23.85], [3.758, 7.436, 24.276], [6.227, 5.716, 20.024], [2.61, 9.185, 23.85], [6.602, 2.187, 22.269], [6.565, 0.438, 24.222], [4.06, 3.938, 17.67], [6.37, -0.275, 15.24], [2.945, 7.933, 14.593], [3.681, 7.786, 17.178], [0.48, 9.272, 18.604], [9.799, 0.836, 16.834], [7.726, 7.128, 19.885], [7.083, 8.059, 16.673], [5.357, 3.945, 20.724], [1.091, 1.602, 16.616], [2.241, 9.543, 12.483], [0.51, 2.075, 18.592], [4.32, 2.12, 14.379], [7.12, 1.574, 16.684], [4.424, 5.983, 13.654], [2.408, 5.342, 17.201], [8.316, 2.672, 14.583], [8.816, 7.14, 12.328], [7.512, 4.93, 15.469]]}, "run_times": ["melt and quench of 2 cells with the learned potential PET-MAD, 64 runs (162 atoms): 2,388 to 5,431 s each on 4 vCPUs (AMD EPYC, Intel Xeon).", "r²SCAN relaxation, 127 runs (162 atoms): 102 to 823 s each on 16 vCPUs (AMD EPYC, Intel Xeon).", "HSE06 single point, 4 runs (162 atoms): 502 to 1,070 s each on 16 vCPUs (AMD EPYC, Intel Xeon)."]}